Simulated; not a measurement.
{"formula": "Na2ZrSi4O11", "space_group": "C2/c", "property": "band gap", "method": {"name": "HSE06, without phonons or spin–orbit coupling, but for the values that name the coupling", "program": "dft"}, "notes": ["Coordinates of k are in the reciprocal axes of the conventional cell."], "values": {"band_gap_eV": 6.42, "gap_type": "indirect", "valence_top_at": "zone-boundary point k = (1, 0, 0)", "conduction_bottom_at": "Γ", "least_direct_gap_eV": 6.51, "least_direct_gap_at": "Γ", "band_gap_with_spin_orbit_eV": 6.42}, "structure": {"cell": {"a": 11.061, "b": 10.128, "c": 8.582, "beta": 100.43}, "sites": [["Na", "4e", 0, 0.5752, 0.25], ["Na", "4e", 0, 0.8928, 0.25], ["Zr", "4c", 0.25, 0.25, 0], ["Si", "8f", 0.0503, 0.2837, 0.4279], ["Si", "8f", 0.2356, 0.0711, 0.3607], ["O", "4e", 0, 0.3402, 0.25], ["O", "8f", 0.0553, 0.2691, 0.9678], ["O", "8f", 0.1162, 0.1419, 0.4162], ["O", "8f", 0.1428, 0.4, 0.5043], ["O", "8f", 0.2102, 0.0845, 0.8528], ["O", "8f", 0.2393, 0.3665, 0.8019]], "relaxed_in": "r²SCAN", "starting_structure": "a measured one from the Crystallography Open Database"}, "ground_state": {"method": "r²SCAN", "program": "dft", "energy_above_hull_meV_per_atom": 0, "band_gap_eV": 5.29, "magnetic_order": "none"}, "notes_on_the_results": {"notes": ["Spin–orbit coupling doesn't change the gap in r²SCAN on this structure, and so is taken not to change HSE06's."], "on_the_method": {"known_error": "In our tests on 19 crystals other than halides to which it gave over 6 eV, HSE06 missed the measured gap, mostly an edge of absorption, by 0.65 eV on average, and was usually too narrow."}}, "run_times": {"this_property": ["HSE06 single point with band energies (36 atoms, 12 k-points, bands at 3 k-points): 34 s on 16 vCPUs (AMD EPYC).", "r²SCAN+SOC single point with band energies (36 atoms, 18 k-points, with a search for the band edges over many further k-points): 20 s on 16 vCPUs (AMD EPYC).", "Together these used 14 vCPU-minutes.", "Of these, the runs added for a study of the band edges with spin–orbit coupling (methods run: r²SCAN+SOC) used 5.3 vCPU-minutes.", "A calculation may also rest on runs that weren't added for it."]}}